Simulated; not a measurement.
{"formula": "ScRu5Al4", "space_group": "P4/mmm", "property": "optical response and colour of a metal", "method": {"name": "r²SCAN", "program": "dft", "known_error": "In our tests on 21 metals, its reflectance near 633 nm missed the measured one by 4 percentage points in the median, but by 19 to 28 in copper, TiN and AuAl₂, and in an earlier test by 38 in VN."}, "notes": ["The spectrum is that of independent particles, without local fields or spin–orbit coupling. The free electrons' damping isn't calculated, but taken as 0.1 eV. The transitions between bands are smeared by 0.1 eV, and their lifetimes, which would smooth peaks and dips, are left out.", "A reflectance is a flat surface's at normal incidence, and the colour is that of its mirror reflection in daylight. They and ε are means over polarisations. The film is free-standing and has that mean ε, and the sunlight is AM1.5G. The sphere is far smaller than the wavelength, and a value for a range is a mean over photon energy. The dip is the lowest clear local minimum from 390 to 750 nm, and its place is only rough.", "The lowest plasmon is taken as the first energy at which ε₁ rises through zero with an ε₂ under 2, or under 5 if that zero is sharp. The strongest peak of energy loss can lie far higher."], "structure": {"cell": {"a": 3.033, "c": 15.087}, "sites": [["Sc", "1a", 0, 0, 0], ["Ru", "1d", 0.5, 0.5, 0.5], ["Ru", "2h", 0.5, 0.5, 0.1118], ["Ru", "2h", 0.5, 0.5, 0.3054], ["Al", "2g", 0, 0, 0.208], ["Al", "2g", 0, 0, 0.4025]], "relaxed_in": "r²SCAN", "starting_structure": "a calculated one from the Alexandria database"}, "values": {"unscreened_plasma_energy_of_free_electrons_eV": 6.38, "least_unscreened_plasma_energy_over_polarisations_eV": 5.25, "polarisation_of_plasmon_and_onset": "across c", "lowest_plasmon_eV": 2.06, "interband_onset_eV": null, "width_of_clear_window_above_plasmon_eV": 0.0, "reflectance_percent": {"450 nm": 37, "550 nm": 31, "633 nm": 48, "650 nm": 56}, "permittivity_at_633_nm": {"ε1": -3.1, "ε2": 5.0}, "dip_in_reflectance": {"wavelength_nm": 570, "reflectance_percent": 29}, "interband_ε2": {"0.5 eV": 58, "0.75 eV": 27, "1 eV": 14, "1.25 eV": 7.2, "1.5 eV": 5.5, "2 eV": 4.5, "3 eV": 12, "5 eV": 8.4}, "plasmonic_quality_−ε1/ε2_at_633_nm": 0.61, "colour_CIELAB": {"L*": 65, "a*": 9, "b*": -5, "C*": 11}, "sunlight_absorbed_by_an_opaque_piece_percent": 35, "daylight_through_a_10_nm_film_percent": 52, "width_of_hyperbolic_range_eV": 0.0, "absorption_of_a_small_sphere_in_water_um2_per_um3": {"400 to 700 nm": 22, "700 to 1350 nm": 5.0}, "mean_interband_ε2_from_800_to_2500_nm": 18}, "ground_state": {"method": "r²SCAN", "program": "dft", "energy_above_hull_meV_per_atom": 30, "magnetic_order": "none"}, "notes_on_the_results": {"notes": ["The free electrons' plasma energy is 6.38 eV (6.9 across c and 5.3 along c). The plasmon is given for light polarised across c, where the crystal conducts best. With the transitions between bands, the lowest plasmon lies at 2.06 eV, where that polarisation's ε₁ rises through zero and ε₂, with the free electrons' part, is 4.1. With such a loss a zero counts only if its width is under a fifth of its energy, and this one's width is 0.34 eV. By axis, the lowest plasmons are: 2.06 eV across c and 5.84 eV (a zero at 2.26 eV is too damped) along c.", "Up to 8 eV, the mean ε₂ of the transitions between bands has local peaks of 13 at 3.4 eV and 7.6 at 7.0 eV. For light polarised across c, the ε₂ of the transitions between bands is already over 1 at 0.3 eV, the lowest energy that is looked at, so no onset is given. It is over 1 at the plasmon, so no clear window, in which it would stay under 1, opens there.", "At 633 nm, depending on the polarisation, it reflects 46% across c and 53% along c, a contrast of 7 points.", "Between 0.5 and 5 eV, a small sphere of it in water absorbs with its most prominent peak at 1.93 eV, where its cross-section for each volume is 44 μm² per μm³ and ε is −3.2 + 4.0i for the polarisation that absorbs most. By 5 eV that cross-section has risen further, to 62. The sphere's plasmon needs ε₁ near −3.5 and a small ε₂.", "From 7.18 eV to 7.62 eV, ε₁ is negative for one polarisation and positive for another, and that is the widest of several such stretches. But to count as hyperbolic it has to be larger in size than ε₂ in both, and no such range is 0.05 eV wide. Within that stretch it comes nearest at 7.36 eV, where ε is −0.43 + 6.2i across c and 0.72 + 5.3i along c."]}, "run_times": {"this_property": ["r²SCAN single point with independent-particle optics (10 atoms, 392 k-points, 128 bands, k·p interpolation between the k-points): 95 s on 4 vCPUs (AMD EPYC)."]}}